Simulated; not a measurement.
{"formula": "C3H2AgN3O3", "space_group": "P2_1/c", "property": "relaxed structure and formation energy", "method": {"name": "r²SCAN+rVV10", "program": "dft", "known_error": "On molecular and organic crystals with hydrogen in our tests, none with a Hubbard U, it put 14 formation energies 0.1 eV per atom below their measured enthalpies, and made volumes 5% too small, on average. Its competing phases and elements may have used any of our builds. Put on one zero, their energies agreed within 0.13 meV per atom in nine of ten, but about one magnetic run in fifty ended in another state."}, "notes": ["A learned potential took the relaxation's first steps, and DFT finished it. No distortion of lower symmetry was looked for, except any that an order of spins or orbitals brings, so the crystal may be unstable against one.", "The hull is built from a list of measured and predicted phases of these elements, in the same method. Most of those were relaxed by a learned potential and then loosely by DFT, which in a few left the potential's cell as it was.", "In our tests the cohesive energies of 22 transition metals missed by 0.4 eV per atom on average, and a compound carries its elements' errors in proportion.", "An organic compound can lie far above the hull and still keep, since its bonds change only over high barriers.", "The groups are judged by their atoms' distances, and leave out bonds to metals.", "A label such as C1 counts that element's sites, in the structure's order.", "The formation energy is relative to fcc Ag, graphite, O₂ molecules, N₂ molecules and H₂ molecules.", "Our list of phases has no other structure of this formula, so none was compared.", "r²SCAN+rVV10 puts Cu's and Ag's filled d levels too high, so such a compound's gap is typically 0.6 to 1.1 eV too narrow, and can close."], "values": {"formation_energy_eV_per_atom": -0.195, "energy_above_hull_meV_per_atom": 456, "cohesive_energy_eV_per_atom": 4.69, "band_gap_eV": 2.53, "gap_is_direct": false, "least_direct_gap_eV": 2.73, "density_g_per_cm3": 3.14, "volume_Å3_per_atom": 10.39, "magnetic_order": "none", "covalent_groups_of_non_metals_per_formula_unit": {"C3H2N3O3": 1}, "dimensions_of_bonding": 3, "is_polar": false, "nearest_neighbours_Å": {"N–H": 1.01, "C–N": 1.16, "O–N": 1.25, "C–O": 1.27, "Ag–N": 2.28}, "neighbours": {"Ag": "4 N (1 at 2.28, 1 at 2.53 and 2 at 3.02 Å) and 4 O at 2.33 to 2.82 Å [1 more N at 3.58 Å]", "C1": "1 O at 1.27 Å, 1 N at 1.32 Å and 1 C at 1.46 Å", "C2": "1 N at 1.38 Å and 2 C at 1.39 and 1.46 Å", "C3": "1 N at 1.16 Å and 1 C at 1.39 Å (N–C–C 176°)", "O1": "1 N at 1.26 Å and 1 Ag at 2.44 Å (N–O–Ag 105°)", "O2": "1 C at 1.27 Å and 2 Ag at 2.33 and 2.71 Å", "O3": "1 N at 1.25 Å and 1 Ag at 2.82 Å (N–O–Ag 87°)", "N1": "2 H at 1.01 and 1.02 Å (120° apart) and 1 C at 1.32 Å", "N2": "1 C at 1.16 Å and 3 Ag (1 at 2.28, 1 at 2.53 and 1 at 3.02 Å)", "N3": "2 O at 1.25 and 1.26 Å (120° apart) and 1 C at 1.38 Å", "H1 and H2": "1 N at 1.01 to 1.02 Å, facing 1 O at 1.85 to 1.90 Å (N–H···O 128 to 176°)"}, "shortest_distances_of_other_pairs_Å": {"Ag–C": 3.1, "Ag–Ag": 3.42}, "lowest_mixture_of_other_formulas": [{"formula": "C3H3O3N3", "space_group": "C2/c", "share_of_atoms": 0.667, "formation_energy_eV_per_atom": -0.711, "structure_is_from": "the Materials Project"}, {"formula": "CO2", "space_group": "Pa-3", "share_of_atoms": 0.125, "formation_energy_eV_per_atom": -1.384, "structure_is_from": "the Materials Project"}, {"formula": "N2", "space_group": "P4_2/mnm", "share_of_atoms": 0.083, "formation_energy_eV_per_atom": -0.047, "structure_is_from": "the Materials Project"}, {"formula": "Ag", "share_of_atoms": 0.083}, {"formula": "C", "share_of_atoms": 0.042}], "energy_above_that_mixture_meV_per_atom": 456}, "measured": ["Measured at 123 K: a = 3.508 Å, b = 15.467 Å, c = 9.685 Å and β = 98.03° (Chesman et al., Crystal Growth & Design, 2014; COD 4510365). The relaxed volume is 4.2% smaller. In the measured cell, the relaxed fractional coordinates put every atom but H within 0.11 Å of its measured place, and every H within 0.20 Å. A measured place of H is often rough, above all where it was found with X-rays, which hardly see H and put it too near the atom that it is bonded to.", "Measured: volume 10.84 Å³/atom (123 K, diffraction)."], "structure": {"cell": {"a": 3.418, "b": 15.458, "c": 9.511, "beta": 97.01}, "sites": [["Ag", "4e", 0.2441, 0.0751, 0.1745], ["C", "4e", 0.2506, 0.0852, 0.6535], ["C", "4e", 0.4171, 0.1478, 0.7591], ["C", "4e", 0.3995, 0.6175, 0.6115], ["O", "4e", 0.2107, 0.231, 0.134], ["O", "4e", 0.2899, 0.0052, 0.6817], ["O", "4e", 0.4272, 0.7158, 0.1634], ["N", "4e", 0.0578, 0.1118, 0.5323], ["N", "4e", 0.2655, 0.5887, 0.5031], ["N", "4e", 0.4013, 0.2366, 0.7425], ["H", "4e", 0.0283, 0.1759, 0.5126], ["H", "4e", 0.0652, 0.568, 0.0406]], "relaxed_in": "r²SCAN+rVV10", "before_relaxation": {"source": "a measured one from the Crystallography Open Database", "space_group": "P2_1/c", "cell": {"a": 3.508, "b": 15.467, "c": 9.685, "beta": 98.03}, "sites": [["Ag", "4e", 0.2397, 0.0744, 0.1803], ["C", "4e", 0.2314, 0.0852, 0.6577], ["C", "4e", 0.399, 0.148, 0.7621], ["C", "4e", 0.4089, 0.6172, 0.6086], ["O", "4e", 0.1953, 0.2303, 0.1396], ["O", "4e", 0.2741, 0.0058, 0.6843], ["O", "4e", 0.4468, 0.7159, 0.1588], ["N", "4e", 0.0366, 0.1126, 0.539], ["N", "4e", 0.2613, 0.5886, 0.5049], ["N", "4e", 0.3832, 0.2364, 0.7476], ["H", "4e", 0.0103, 0.1684, 0.5226], ["H", "4e", 0.0666, 0.5751, 0.0235]]}}, "notes_on_the_results": {"notes": ["Through its 4 O, Ag shares corners with 2 Ag (Ag–O–Ag 85°). That count leaves out C and N.", "The relaxed crystal is itself among the listed phases, and the Materials Project or the COD lists a sample in its space group.", "No moments survive from a start with parallel spins.", "The band gap is indirect, from Γ to the zone-boundary point k = (0.5, 0, 0). The least direct gap lies at the zone-boundary point k = (0.5, 0, 0). Here k is in the reciprocal axes of the conventional cell."]}, "run_times": {"relaxation_and_ground_state": ["The learned potential PET-MAD, first guess at the structure, which DFT may not use (48 atoms): 20 s on 4 vCPUs (Intel Xeon).", "r²SCAN+rVV10 single point, 2 runs (48 atoms): 14 s (20 k-points, spin-polarised) and 20 s (88 k-points) on 16 vCPUs (AMD EPYC).", "r²SCAN+rVV10 relaxation (48 atoms, 20 k-points, 11 steps): 26 s on 16 vCPUs (AMD EPYC).", "r²SCAN+rVV10 single point with band energies, 2 runs (48 atoms, 20 k-points): 11 s (bands at 10 k-points) and 19 s (bands at 64 k-points) on 16 vCPUs (AMD EPYC).", "Together these used 25 vCPU-minutes."]}}